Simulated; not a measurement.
{"formula": "La3Ta2N5Se2", "space_group": "I4/mmm", "property": "phonon spectrum", "method": {"name": "harmonic phonons by finite displacements in r²SCAN", "program": "Our DFT code for the forces and phonopy 4.13 for the interpolation, with our own scripts for the force constants and sums", "known_error": "In our tests of r²SCAN, 11 of 136 crystals with a measured structure had an imaginary mode, and in 7 crystals whose lowest mode was at 20i to 73i cm⁻¹, VASP's lay within 9 cm⁻¹ of it."}, "notes": ["The force constants are from frozen waves at 4 distinct wavevectors, on a superlattice that is at least 8 Å across.", "The LO–TO splitting is from Born charges and ε∞ found by perturbation theory in our DFT code with r²SCAN.", "The optical frequencies at Γ are without the shift of the longitudinal modes.", "The zone's boundary is listed only where a wave doubles the cell.", "The dispersion's lines are in the reciprocal axes of the conventional cell, and run from Γ up to the wave that doubles the primitive cell. A point with * is interpolated, which is least sure for the lowest branches, and can make a real mode imaginary. At ζ = 0 the longitudinal modes have their shift for that direction. On a superlattice under 10 Å across, a low mode with * can be off by half or more, as one was in our test of HfVGe.", "A negative frequency is an imaginary one.", "Wavevectors q are in the reciprocal axes of the conventional cell.", "The values leave out spin–orbit coupling.", "The remaining notes are on the crystal's structure and ground state.", "With spin–orbit coupling a gap in r²SCAN is usually too narrow, so it needn't be nearer the real one than the gap without."], "caution": "Some of these results are doubtful; see the notes after them.", "structure": {"cell": {"a": 4.118, "c": 23.997}, "sites": [["La", "2a", 0, 0, 0], ["La", "4e", 0, 0, 0.1604], ["Ta", "4e", 0, 0, 0.4189], ["N", "2b", 0, 0, 0.5], ["N", "8g", 0, 0.5, 0.0886], ["Se", "4e", 0, 0, 0.2983]], "relaxed_in": "r²SCAN", "starting_structure": "a calculated one from the Alexandria database"}, "values": {"has_imaginary_modes": true, "most_imaginary_frequency_cm-1": -171, "most_imaginary_at": "Γ", "highest_frequency_cm-1": 984, "optical_frequencies_at_gamma_cm-1": [-171, -171, -107, -107, 62, 62, 77, 77, 87, 108, 108, 110, 120, 125, 125, 153, 153, 157, 160, 160, 180, 189, 208, 232, 232, 259, 375, 479, 554, 554, 572, 572, 929], "highest_longitudinal_frequency_at_gamma_cm-1": 984, "frequencies_at_zone_boundary_cm-1": {"q = (0, 0, 1)": [-170, -170, -108, -108, 30, 30, 43, 50, 50, 77, 77, 89, 110, 113, 113, 122, 122, 141, 155, 155, 158, 158, 180, 189, 193, 208, 232, 232, 259, 465, 479, 554, 554, 572, 572, 983], "q = (1/2, 1/2, 0)": [-136, -110, -106, -100, 51, 51, 52, 92, 98, 101, 102, 107, 108, 123, 148, 148, 155, 160, 163, 168, 223, 231, 232, 256, 257, 311, 312, 400, 400, 503, 521, 536, 572, 671, 886, 953], "q = (1/2, 0, 1/2)": [-36, -15, 61, 65, 68, 70, 89, 91, 96, 109, 116, 116, 131, 133, 135, 150, 158, 171, 183, 196, 199, 201, 215, 297, 328, 341, 364, 364, 392, 395, 460, 504, 526, 684, 826, 929]}, "dispersion_cm-1": {"(ζ, 0, 0)": {"ζ = 0": [-171, -107, -107, 0, 0, 0, 62, 62, 65, 77, 87, 106, 108, 110, 120, 125, 125, 144, 153, 157, 160, 160, 180, 189, 208, 231, 232, 259, 375, 393, 479, 555, 555, 571, 678, 929], "ζ = 1/2*": [-36, -15, 61, 65, 69, 70, 89, 91, 96, 107, 116, 116, 131, 135, 139, 144, 159, 172, 182, 197, 198, 201, 215, 297, 328, 341, 364, 364, 392, 395, 460, 504, 526, 684, 826, 929], "ζ = 1": [-170, -170, -108, -108, 30, 30, 43, 50, 50, 77, 77, 89, 110, 113, 113, 122, 122, 141, 155, 155, 158, 158, 180, 189, 193, 208, 232, 232, 259, 465, 479, 554, 554, 572, 572, 983]}, "(ζ, ζ, 0)": {"ζ = 0": [-171, -107, -107, 0, 0, 0, 62, 62, 65, 77, 87, 106, 108, 110, 120, 125, 125, 144, 153, 157, 160, 160, 180, 189, 208, 231, 232, 259, 375, 393, 479, 555, 555, 571, 678, 929], "ζ = 1/4*": [-49, 32, 35, 69, 75, 88, 88, 92, 102, 104, 120, 135, 135, 142, 147, 152, 156, 157, 165, 173, 178, 187, 193, 202, 242, 271, 332, 347, 418, 438, 482, 543, 569, 653, 797, 925], "ζ = 1/2": [-136, -110, -106, -100, 51, 51, 52, 92, 98, 101, 102, 107, 108, 123, 148, 148, 155, 160, 163, 168, 223, 231, 232, 256, 257, 311, 312, 400, 400, 503, 521, 536, 572, 671, 886, 953]}, "(0, 0, ζ)": {"ζ = 0": [-171, -171, -107, -107, 0, 0, 0, 62, 62, 77, 77, 108, 108, 110, 111, 125, 125, 132, 153, 153, 160, 160, 180, 189, 193, 208, 232, 232, 259, 464, 479, 555, 555, 571, 571, 984], "ζ = 1/2*": [-171, -171, -107, -107, 19, 19, 28, 57, 57, 77, 77, 100, 110, 110, 110, 124, 124, 137, 154, 154, 159, 159, 180, 189, 193, 208, 232, 232, 259, 465, 479, 554, 554, 572, 572, 983], "ζ = 1": [-170, -170, -108, -108, 30, 30, 43, 50, 50, 77, 77, 89, 110, 113, 113, 122, 122, 141, 155, 155, 158, 158, 180, 189, 193, 208, 232, 232, 259, 465, 479, 554, 554, 572, 572, 983]}}, "density_of_states": {"bin_width_cm-1": 50, "percent_of_modes": [5, 15, 20, 16, 7, 4, 5, 3, 3, 3, 4, 3, 1, 2, 0, 1, 1, 0, 3, 0], "percent_imaginary": 4.5}, "mean_frequency_cm-1": null, "zero_point_energy_meV_per_atom": null, "vibrational_entropy_J_per_K_mol_atoms": null, "isochoric_heat_capacity_J_per_K_mol_atoms": null}, "ground_state": {"method": "r²SCAN", "program": "our DFT code", "energy_above_hull_meV_per_atom": 0, "magnetic_order": "none"}, "notes_on_the_results": {"notes": ["There are imaginary modes at 4 of the 4 wavevectors that were calculated. The lowest calculated mode is 171i cm⁻¹ at Γ. It has 78% of its kinetic energy on N and 14% on Ta, and moves the atoms mostly perpendicular to c. N moves furthest. So the crystal would distort at 0 K, unless zero-point motion prevents it. Heat can make such a structure stable, which harmonic phonons can't show.", "The sums over the modes don't count as values, since they need every mode to be real. With every imaginary mode, which is 4.5% of all, taken as a real one of the same size, the sums over the zone give a mean frequency of 249 cm⁻¹, a zero-point energy of 46.3 meV per atom, and at 298 K an entropy of 31.4 and a heat capacity of 21.3 J/(K·mol of atoms). The lowest gap in the spectrum runs from 886 to 922 cm⁻¹.", "The remaining notes are on the crystal's structure and ground state.", "In r²SCAN, a gap as narrow as this crystal's is often half the real one, or less."]}, "run_times": {"this_property": ["Our DFT code, r²SCAN single point (12 atoms, 392 k-points): 20 s on 4 vCPUs (AMD EPYC).", "Our DFT code, r²SCAN single point, 37 runs: from 26 s (12 atoms, 392 k-points) to 90 s (24 atoms, 196 k-points) on 16 vCPUs (AMD EPYC), summing to 32 min.", "Our DFT code, r²SCAN DFPT permittivity and Born charges with their ground state (12 atoms, 243 k-points, further k-points of its own for the field's response): 50 s on 16 vCPUs (AMD EPYC).", "phonopy, phonon spectrum and thermal properties from given force constants (12 atoms): 3 s on 4 vCPUs (AMD EPYC).", "phonopy, phonon density of states from given force constants (12 atoms): 2 s on 4 vCPUs (AMD EPYC).", "phonopy, phonon dispersion from given force constants (12 atoms): 2 s on 4 vCPUs (AMD EPYC).", "Together these used 8.7 vCPU-hours."]}}